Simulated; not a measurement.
{"formula": "LaRu2IrB2", "space_group": "Cmmm", "property": "relaxed structure and formation energy", "method": {"name": "r²SCAN", "program": "dft", "known_error": "On alloys and other crystals with few anions or none in our tests, it missed measured formation enthalpies by 0.05 eV per atom and volumes by 1.5% on average. Its competing phases and elements may have used any of our builds. Put on one zero, their energies agreed within 0.13 meV per atom in nine of ten, but about one magnetic run in fifty ended in another state."}, "notes": ["A learned potential took the relaxation's first steps, and DFT finished it. No distortion of lower symmetry was looked for, except any that an order of spins or orbitals brings, so the crystal may be unstable against one.", "The values with spin–orbit coupling rest on a further run, with no atom moved. All the others leave it out.", "The hull is built from a list of measured and predicted phases of these elements, in the same method. Most of those were relaxed by a learned potential and then loosely by DFT, which in a few left the potential's cell as it was.", "In our tests the cohesive energies of 22 transition metals missed by 0.4 eV per atom on average, and a compound carries its elements' errors in proportion.", "The states at the Fermi level are averaged over about 0.1 eV.", "Our list of phases has no other structure of this formula, so none was compared."], "structure": {"cell": {"a": 5.654, "b": 9.637, "c": 2.999}, "sites": [["La", "2a", 0, 0, 0], ["Ir", "2c", 0.5, 0, 0.5], ["Ru", "4f", 0.25, 0.25, 0.5], ["B", "4i", 0, 0.3294, 0]], "relaxed_in": "r²SCAN", "before_relaxation": {"source": "a guess, made by putting other elements into a structure that a learned potential had relaxed, and scaling its cell", "space_group": "Cmmm", "cell": {"a": 5.674, "b": 9.389, "c": 3.077}, "sites": [["La", "2a", 0, 0, 0], ["Ir", "2c", 0.5, 0, 0.5], ["Ru", "4f", 0.25, 0.25, 0.5], ["B", "4i", 0, 0.3391, 0]]}}, "values": {"formation_energy_eV_per_atom": -0.568, "energy_above_hull_meV_per_atom": 41, "cohesive_energy_eV_per_atom": 6.57, "band_gap_eV": 0.0, "states_at_fermi_level_per_eV_per_atom": 0.52, "unenhanced_sommerfeld_coefficient_mJ_per_K2_per_mol_of_atoms": 1.22, "density_g_per_cm3": 11.28, "volume_Å3_per_atom": 13.62, "magnetic_order": "none", "formation_energy_with_spin_orbit_eV_per_atom": -0.563, "band_gap_with_spin_orbit_eV": 0.0, "states_at_fermi_level_with_spin_orbit_per_eV_per_atom": 0.52, "dimensions_of_bonding": 3, "is_polar": false, "nearest_neighbours_Å": {"Ru–B": 2.2, "Ir–B": 2.23, "La–La": 3.0}, "neighbours": {"La": "2 La at 3.00 Å, 8 Ru at 3.17 Å, 6 B (2 at 3.17 and 4 at 3.27 Å) and 4 Ir at 3.20 Å", "Ir": "4 B at 2.23 Å, 4 Ru at 2.79 Å, 2 Ir at 3.00 Å and 4 La at 3.20 Å", "Ru": "4 B at 2.20 Å, 2 Ir at 2.79 Å, 4 Ru (2 at 2.83 and 2 at 3.00 Å) and 4 La at 3.17 Å", "B": "4 Ru at 2.20 Å, 2 Ir at 2.23 Å and 3 La (1 at 3.17 and 2 at 3.27 Å)"}, "lowest_mixture_of_other_formulas": [{"formula": "La2Ru2Ir3B4", "space_group": "Fmmm", "share_of_atoms": 0.611, "formation_energy_eV_per_atom": -0.727, "structure_is_from": "OQMD"}, {"formula": "LaRu2B2", "space_group": "Fddd", "share_of_atoms": 0.278, "formation_energy_eV_per_atom": -0.593, "structure_is_by_analogy": true}, {"formula": "Ru", "share_of_atoms": 0.111}], "energy_above_that_mixture_meV_per_atom": 41}, "notes_on_the_results": {"notes": ["The formation energy is relative to double hcp La, hcp Ru, fcc Ir and α-rhombohedral B.", "No lower state came from starting with parallel or opposed spins."]}, "run_times": {"relaxation_and_ground_state": ["The learned potential PET-MAD, first guess at the structure, which DFT may not use (6 atoms): 12 s on 4 vCPUs (AMD EPYC).", "r²SCAN single point, 12 runs: from 7 s (6 atoms, 480 k-points, light settings) to 26 s (12 atoms, 192 k-points, spin-polarised, light settings) on 4 vCPUs (AMD EPYC), summing to 2.8 min.", "r²SCAN relaxation (6 atoms, 448 k-points, 5 steps): 13 s on 4 vCPUs (AMD EPYC).", "r²SCAN relaxation (6 atoms, 1,092 k-points, 4 steps): 14 s on 16 vCPUs (AMD EPYC).", "r²SCAN single point with band energies (6 atoms, 528 k-points, bands at 429 k-points): 7 s on 16 vCPUs (AMD EPYC).", "r²SCAN single point with density of states (6 atoms, 250 k-points, 2,000-point k-mesh for the density of states): 9 s on 4 vCPUs (AMD EPYC).", "r²SCAN+SOC single point with density of states (6 atoms, 250 k-points, 2,000-point k-mesh for the density of states): 15 s on 16 vCPUs (AMD EPYC).", "Together these used 23 vCPU-minutes."]}}